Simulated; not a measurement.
{"formula": "Tl2S", "space_group": "R3", "property": "the gap in a hybrid that is tuned to an exact condition in this crystal", "method": {"name": "an optimally tuned hybrid, starting from the crystal as relaxed in r²SCAN+rVV10", "program": "Our DFT code; Quantum ESPRESSO 7.5 and the patched development version 8.0dev_s227 for the tuning; Wannier90 4.0.3", "run_in": "an optimally tuned hybrid with spin–orbit coupling", "in_general": "It is a PBE-based variant of Wing et al.'s hybrid (arXiv:2012.03278). Exact exchange has a share 1/ε∞ at long range. At short range it is tuned until removing an electron from a valence Wannier function costs its level's depth. Elements beyond Ni bring spin–orbit coupling. On 16 simple solids' measured cells, ours missed measured gaps by 0.13 eV on average, 0.4 at worst, allowing for omitted zero-point motion. Quantum ESPRESSO gives the energies, Wannier90 the function, pydefect the images' term and our DFT code the bands. Our own scripts find the share and the function's level and spread, and take spin–orbit coupling and off-mesh edges from a simpler hybrid.", "caveats": ["With r²SCAN's permittivity in place of a hybrid's, this version's gaps lay 0.1 eV under the published method's on average in 16 solids, and 0.3 eV under at most."]}, "notes": ["The crystal as relaxed in r²SCAN+rVV10 was calculated, with no atom moved, in a hybrid based on PBE whose share of exact exchange changes smoothly with the distance between electrons, from one value to another, and is half-way at 1.3 Å. That distance, set by a range parameter of 0.2 per bohr, is held fixed. Quantum ESPRESSO and Wannier90 tuned the share, and our DFT code gave the bands.", "The share at short range was tuned on a Wannier function of the topmost isolated valence bands (3 per formula unit), the one whose mean level was highest in a first trial. Its centre is at S, and its spread is 8.20 Å².", "None of the solids behind this hybrid's stated error has an element beyond Ba, so its error here may be larger."], "structure": {"cell": {"a": 12.185, "c": 18.175}, "sites": [["Tl", "9b", 0.0758, 0.8754, 0], ["Tl", "9b", 0.0918, 0.5611, 0.9788], ["Tl", "9b", 0.0926, 0.5666, 0.3093], ["Tl", "9b", 0.197, 0.4231, 0.8488], ["Tl", "9b", 0.202, 0.0775, 0.8268], ["Tl", "9b", 0.2041, 0.0809, 0.4933], ["S", "3a", 0, 0, 0.1147], ["S", "3a", 0, 0, 0.3818], ["S", "3a", 0, 0, 0.7142], ["S", "9b", 0.0021, 0.6601, 0.1021], ["S", "9b", 0.0074, 0.3413, 0.7239]], "relaxed_in": "r²SCAN+rVV10", "starting_structure": "a measured one from the Crystallography Open Database"}, "values": {"band_gap_by_the_optimally_tuned_hybrid_in_eV": 1.22, "excess_of_the_least_direct_gap_over_the_band_gap_by_the_optimally_tuned_hybrid_in_eV": 0.13, "tuned_share_of_exact_exchange_at_short_range_in_%": 20.8, "spread_of_the_Wannier_function_that_it's_tuned_on_in_Å²": 8.2}, "notes_on_the_results": {"notes": ["At long range the share is 8.4%, the inverse of the electronic permittivity, which by perturbation theory in r²SCAN is 11.9, the mean of the principal values 11.7, 11.7 and 12.3.", "In exact theory, taking an electron out of the highest filled level costs just that level's depth. A solid's bands are too spread out to show whether a hybrid obeys this, so it is asked of the function. In a cell of 54 atoms, with 0.15 eV added for the hole's periodic images, taking the electron out cost 0.02 eV more than the depth at a share of 19%, and 0.03 eV less than the depth at a share of 23%. A straight line through those gives the tuned share, 20.8%. An error of a tenth in the images' term would move that by 1.2 points.", "Band gap in the tuned hybrid, with spin–orbit coupling: 1.22 eV, indirect, from Γ to a point near k = (0.38, 0.15, 0.54). The least direct gap is 1.34 eV, at a point near k = (0.12, 0.16, 0.35). Without the coupling the band gap is 1.37 eV. The change that the coupling makes was found on a coarser k-mesh. Here k is in the reciprocal axes of the conventional cell."]}, "run_times": {"this_calculation": ["Our DFT code, r²SCAN DFPT permittivity and Born charges with their ground state (27 atoms, 32 k-points, further k-points of its own for the field's response): 2.0 min on 16 vCPUs (AMD EPYC).", "pydefect, image-charge correction: 2 s on 4 vCPUs (AMD EPYC).", "Our DFT code, PBE-based global hybrid single point with band energies (27 atoms, 3×3×3 k-mesh, bands at 4 k-points): 3.8 min on 32 vCPUs (AMD EPYC).", "Our DFT code, PBE-based global hybrid single point with band energies (27 atoms, 9 k-points, bands at 4 k-points): 9.7 min on 16 vCPUs (Intel Xeon).", "Our DFT code, range-separated hybrid single point (27 atoms, 3×3×3 k-mesh): 2.5 min on 32 vCPUs (AMD EPYC).", "Our DFT code, range-separated hybrid single point (27 atoms, 9 k-points): 3.5 min on 16 vCPUs (Intel Xeon).", "Our DFT code, r²SCAN+SOC single point with band energies (27 atoms, 3×3×3 k-mesh, with a search for the band edges over many further k-points): 25 s on 16 vCPUs (AMD EPYC).", "Our DFT code, PBE-based global hybrid+SOC single point with band energies (27 atoms, 9 k-points, bands at 3 k-points): 41 min on 8 vCPUs (AMD EPYC)."]}}